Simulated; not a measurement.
{"formula": "NiSi", "space_group": "Pnma", "property": "thermal expansion", "method": {"name": "the quasi-harmonic approximation to first order (Grüneisen's relation), by finite displacements in r²SCAN", "program": "The DFT code for the forces and stresses, with our own scripts for the phonons and their sums", "known_error": "In our test of r²SCAN on 24 metals, mostly elements, the mean coefficient near 300 K was typically 10% from the measured one, and nine in ten were within 27%, while along an axis r²SCAN and PBEsol differed by up to 7 × 10⁻⁶/K in seven metals, and by 17 in a layered one."}, "notes": ["The phonons are frozen waves at 2 special wavevectors, in supercells of up to 48 atoms, with the crystal pulled and pushed by up to 0.8%.", "The modes and the stiffness are kept as at 0 K, so above 300 K a real crystal's coefficient usually rises further than these do.", "The full quasi-harmonic approximation, which lets the crystal soften as it swells, is no surer than the first order. Here it takes each frequency as a straight line in the strain, which raised its value by 1 to 8% in our test on seven cubic crystals.", "In our test, a finer set of wavevectors typically moved the Grüneisen parameter of a group of modes by under 0.1, but by up to 0.4, and its mean frequency by up to 6%.", "In a metal the axes are much less sure than their mean.", "Left out are defects, melting and other changes of phase, and any anharmonicity beyond the modes' shift with strain.", "The electrons are smeared by 0.25 eV, which weakens any anomaly that comes from the Fermi surface.", "A mean coefficient is over the directions, and at one temperature unless a range is named. The bulk moduli are Reuss's bound. Those at 0 and 300 K are the static lattice's at those temperatures' volumes, so they have only the softening that comes from swelling. The modes are grouped by frequency, and their Grüneisen parameters are weighted by heat capacity. Those, the thermal pressures and any compliances are at the volume of 0 K with zero-point motion, and the mean coefficient is the thermal pressure over three times the modulus there."], "caution": "Some of these results are doubtful; see the notes after them.", "structure": {"cell": {"a": 5.105, "b": 3.353, "c": 5.559}, "sites": [["Ni", "4c", 0.0079, 0.25, 0.1888], ["Si", "4c", 0.1787, 0.25, 0.584]], "relaxed_in": "r²SCAN", "starting_structure": "a measured one from the Crystallography Open Database"}, "values": {"mean_linear_expansion_at_300_K_1e-6_per_K": 9.6, "expansion_by_axis_at_300_K_1e-6_per_K": {"a": 18.6, "b": -7.5, "c": 17.8}, "thermal_pressure_by_axis_at_300_K_MPa_per_K": {"a": 5.7, "b": 4.1, "c": 5.0}, "compliances_at_0_K_per_TPa": {"S11": 6.44, "S22": 11.4, "S33": 6.79, "S12": -5.27, "S13": 0.68, "S23": -4.85}, "mean_linear_expansion_by_temperature_1e-6_per_K": {"100 K": 4.2, "200 K": 8.2, "300 K": 9.6, "400 K": 10.2, "500 K": 10.6, "700 K": 10.9, "1000 K": null, "1300 K": null}, "mean_linear_expansion_from_300_to_1000_K_1e-6_per_K": null, "fully_quasi_harmonic_expansion_at_300_K_1e-6_per_K": 10.0, "electrons_part_of_expansion_1e-6_per_K": 0.1, "mean_gruneisen_parameter_at_300_K": 1.66, "mean_frequency_by_third_of_the_modes_cm-1": {"lowest": 155, "middle": 254, "highest": 370}, "gruneisen_parameter_by_third_of_the_modes": {"lowest": 1.4, "middle": 1.9, "highest": 1.7}, "part_of_mean_expansion_by_third_of_the_modes_1e-6_per_K": {"lowest": 3.0, "middle": 3.6, "highest": 2.9}, "thermal_pressure_at_300_K_MPa_per_K": 5.0, "zero_point_swelling_percent_of_volume": 0.63, "volume_at_300_K_Å3_per_atom": 12.03, "density_at_300_K_g_per_cm3": 5.99, "static_bulk_modulus_GPa": 178, "bulk_modulus_at_0_K_GPa": 174, "bulk_modulus_at_300_K_GPa": 172, "heat_capacity_at_constant_pressure_at_300_K_J_per_K_mol_atoms": 22.2, "specific_heat_at_300_K_J_per_g_K": 0.512, "electrons_part_of_heat_capacity_J_per_K_mol_atoms": 0.2}, "measured": ["The measured bulk modulus is 165 GPa, with its pressure derivative fixed at 4, at room temperature, by x-ray diffraction under pressure, on a powder (Lord et al., Journal of Applied Crystallography, 2012).", "The measured heat capacity is 22.77 J/(K·mol of atoms), at 298 K, by adiabatic calorimetry (Acker et al., Thermochimica Acta, 1999).", "Measured: density 5.86 g/cm³ (B31 (MnP type)).", "Measured: density 5.92 g/cm³.", "Measured: heat capacity 10.9 cal/(mol K) (293 K).", "Measured: heat capacity 45.63 J/(mol K) (293 K).", "Measured: heat capacity 46.3 J/(mol K) (290 to 373 K).", "Measured on NiSi (Pnma): linear thermal expansion coefficient 12 10⁻⁶/K (approximate average for polycrystalline thin film).", "Measured: volume 12.09 Å³/atom (diffraction).", "Measured: volume 12.10 Å³/atom (diffraction)."], "ground_state": {"method": "r²SCAN", "program": "dft", "energy_above_hull_meV_per_atom": 0, "magnetic_order": "none"}, "notes_on_the_results": {"notes": ["The wavevectors were chosen by the learned potentials PET-OMAD and PET-MAD, which give 9.7 and 10.2 × 10⁻⁶/K for the mean coefficient, on structures that the potentials relaxed and DFT didn't. To judge by them, this set may miss the mean coefficient by 0.2 × 10⁻⁶/K, and an axis by 2.3. In our tests such a set typically missed a denser one's mean coefficient by 1%, and one time in ten by 4%, and an axis by three times as much.", "By 1000 K its length along an axis has changed by over 1.7%, beyond which this first-order theory isn't trusted. At face value, and if the crystal stays solid, its mean coefficients in 10⁻⁶/K are 11.1 at 1000 K, 11.3 at 1300 K and an average of 10.7 from 300 to 1000 K, none of which is counted as a result.", "No mode at these wavevectors has a negative Grüneisen parameter.", "In DFT the crystal passes our test of stability at the wavevectors that give these numbers, near the volume that zero-point motion gives it. It is stable throughout the zone in the learned potentials PET-OMAD, PET-MAD and PET-OMat, on structures that the potentials relaxed and DFT didn't.", "A separate calculation of its harmonic spectrum, by frozen waves, found no imaginary mode at its own wavevectors.", "The remaining notes are on the crystal's structure and ground state.", "Learned potentials relaxed some other structures of this formula and put them higher, and DFT didn't calculate them, so one may still be lower."]}, "run_times": {"this_property": ["The learned potential PET-OMAD, relaxation, and quasi-harmonic phonons in supercells (8-atom unit cell): 2.7 min on 4 vCPUs (AMD EPYC).", "The learned potential PET-MAD, relaxation, and quasi-harmonic phonons in supercells (8-atom unit cell): 3.8 min on 4 vCPUs (AMD EPYC).", "The learned potential PET-OMat, relaxation, and quasi-harmonic phonons in supercells (8-atom unit cell): 2.6 min on 4 vCPUs (AMD EPYC).", "r²SCAN single point, 24 runs (8 atoms, 924 k-points): 13 to 35 s each on 4 vCPUs, summing to 10 min.", "r²SCAN single point, 36 runs: from 13 s (16 atoms, 150 k-points) to 4.0 min (48 atoms, 72 k-points) on 16 vCPUs, summing to 42 min.", "Together these used 12 vCPU-hours."]}}